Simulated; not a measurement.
{"formula": "CsAg2BiS3", "space_group": "P2_1/c", "property": "spin–orbit splittings at the band edges", "method": {"name": "r²SCAN with spin–orbit coupling", "program": "dft", "known_error": "In our tests on 11 semiconductors with no atom heavier than tellurium, r²SCAN's split-off energies were typically 5% under the measured ones (in Carrier and Wei, arXiv:cond-mat/0403409), while its gaps are usually too narrow, and its spin splittings have had only one test against measurement (Sakano et al., arXiv:1205.3005)."}, "notes": ["The bands, and so the gap, were made self-consistent with spin–orbit coupling, with no atom moved.", "The crystal has an inversion, which with time reversal keeps every level twofold, so no band's spins are split.", "Coordinates of k are in the reciprocal axes of the conventional cell.", "The remaining notes are on the crystal's structure and ground state.", "r²SCAN+rVV10 puts Cu's and Ag's filled d levels too high, so such a compound's gap is typically 0.6 to 1.1 eV too narrow, and can close.", "With spin–orbit coupling a gap in r²SCAN+rVV10 is usually too narrow, so it needn't be nearer the real one than the gap without."], "caution": "The crystal's structure or ground state is in some doubt; see the notes after the results.", "values": {"r²SCAN_gap_without_the_coupling_eV": 1.36, "r²SCAN_gap_with_the_coupling_eV": 0.9, "valence_top_at": "near k = (0.19, 0.38, −0.04)", "conduction_bottom_at": "zone-boundary point k = (0.5, 0, 0)", "valence_spin_splitting_meV": 0, "valence_spin_splitting_coefficient_α_eV_Å": 0, "conduction_spin_splitting_meV": 0, "conduction_spin_splitting_coefficient_α_eV_Å": 0}, "structure": {"cell": {"a": 13.335, "b": 8.1, "c": 6.882, "beta": 99.57}, "sites": [["Cs", "4e", 0.1765, 0.1185, 0.318], ["Ag", "4e", 0.0861, 0.7468, 0.5308], ["Ag", "4e", 0.2646, 0.6419, 0.3505], ["Bi", "4e", 0.4972, 0.1296, 0.7538], ["S", "4e", 0.0866, 0.5443, 0.2771], ["S", "4e", 0.3759, 0.6378, 0.0482], ["S", "4e", 0.3783, 0.1243, 0.0446]], "relaxed_in": "r²SCAN+rVV10", "starting_structure": "a measured one from the Crystallography Open Database"}, "ground_state": {"method": "r²SCAN+rVV10", "program": "dft", "energy_above_hull_meV_per_atom": 0, "magnetic_order": "none"}, "notes_on_the_results": {"notes": ["Without the coupling, neither edge is a threefold level that lies clear of the other bands, so no split-off energy is given.", "The remaining notes are on the crystal's structure and ground state.", "The ground state's band edges weren't searched for again with spin–orbit coupling, so its gap with that may be too wide."]}, "run_times": {"this_property": ["r²SCAN single point (28 atoms, 18 k-points): 26 s on 4 vCPUs (AMD EPYC).", "r²SCAN single point (28 atoms, 60 k-points): 18 s on 16 vCPUs (AMD EPYC).", "r²SCAN single point with band energies, 2 runs (28 atoms, 18 k-points): 32 s (bands at 38 k-points) and 33 s (bands at 60 k-points) on 16 vCPUs (AMD EPYC).", "r²SCAN+SOC single point with band energies (28 atoms, 18 k-points, with a search for the band edges over many further k-points): 51 s on 16 vCPUs (AMD EPYC).", "Together these used 37 vCPU-minutes."]}}